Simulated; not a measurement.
{"formula": "Rb2Os3TaO12", "space_group": "R-3m", "property": "effective masses", "method": {"name": "r²SCAN without spin–orbit coupling or phonons, as the bare bands' conductivity masses, averaged over each edge's carriers at 300 K", "program": "The DFT code and BoltzTraP2 26.3.1"}, "notes": ["A carrier's mass is the harmonic mean over directions.", "The distance to the next band is the least at one k-point, among the states within 0.1 eV of the edge.", "The masses are averaged over magnetic domains.", "The moments are held in their order, which a real crystal may have lost at 300 K. Another order, even of nearly the same energy, can halve or double a heavy mass.", "The remaining notes are on the crystal's structure and ground state.", "The ground state's band edges weren't searched for again with spin–orbit coupling, so its gap with that may be too wide. The ground state's two gaps alone don't show whether spin–orbit coupling has inverted the bands.", "With spin–orbit coupling a gap in r²SCAN is usually too narrow, unless the bands are inverted, so it needn't be nearer the real one than the gap without.", "The magnetic orders were compared without spin–orbit coupling, which is strong on Os, and can change which is lowest.", "r²SCAN can choose the wrong magnetic order, or give one to a crystal that really has none."], "caution": "Some of these results are doubtful; see the notes after them.", "structure": {"cell": {"a": 7.167, "c": 17.94}, "sites": [["Rb", "6c", 0, 0, 0.3778], ["Os", "9d", 0.5, 0, 0.5], ["Ta", "3a", 0, 0, 0], ["O", "18h", 0.1277, 0.8723, 0.1842], ["O", "18h", 0.1304, 0.8696, 0.9372]], "relaxed_in": "r²SCAN", "starting_structure": "a calculated one from the Alexandria database"}, "values": {"electron_mass_mₑ": 9.8, "electron_masses_by_direction_mₑ": {"in the ab plane": 7.6, "along c": 24}, "electron_density_of_states_mass_mₑ": 12, "effective_density_of_conduction_states_at_300_K_per_cm3": 1.1e+21, "distance_to_the_next_conduction_band_of_its_spin_eV": 0.04, "hole_mass_mₑ": 3.4, "hole_masses_by_direction_mₑ": {"in the ab plane": 2.9, "along c": 5.2}, "hole_density_of_states_mass_mₑ": 7.0, "effective_density_of_valence_states_at_300_K_per_cm3": 4.7e+20, "distance_to_the_next_valence_band_of_its_spin_eV": 0.01}, "ground_state": {"method": "r²SCAN", "program": "dft", "energy_above_hull_meV_per_atom": 18, "magnetic_order": "antiferromagnetic"}, "notes_on_the_results": {"notes": ["Spin–orbit coupling, which is left out, takes much of r²SCAN's gap, so the real masses may be far from these, and even several times lighter.", "The gap of these bands, 0.17 eV, is well under HSE06's, 0.97, but HSE06 can overstate the gaps of such compounds, so either may be the nearer.", "The real crystal may be a metal, without these band edges.", "The magnetic cell is twice as large as the crystal's primitive cell. That folds the bands, so the next band can be the same one, brought from another wavevector.", "The remaining notes are on the crystal's structure and ground state.", "In its magnetic order, a distortion strains the crystal by up to 0.4% and shifts atoms by up to 0.09 Å, which is averaged out in the structure that is given.", "Without a U, the gap in r²SCAN of a compound with moments on an open d shell can be several times too narrow."], "on_the_method": {"known_error": "We have no test on magnets or on bands as narrow as its electrons' and holes', whose masses depend strongly on the functional, and whose real carriers often hop as small polarons."}}, "run_times": {"this_property": ["r²SCAN single point with band energies, 6 runs (36 atoms, 256 k-points, spin-polarised): from 3.9 min (bands at 266 k-points) to 11 min (bands at 320 k-points) on 16 vCPUs, summing to 42 min.", "BoltzTraP2, band interpolation and Boltzmann transport (36 atoms, 20 bands, 482 irreducible k-points): 8 s on 4 vCPUs (AMD EPYC).", "Together these used 11 vCPU-hours."]}}